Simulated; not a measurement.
{"formula": "Ni6Zn5In", "space_group": "Immm", "property": "relaxed structure and formation energy", "method": {"name": "r²SCAN", "program": "dft", "known_error": "On alloys and other crystals with few anions or none in our tests, it missed measured formation enthalpies by 0.05 eV per atom and volumes by 1.5% on average. Its competing phases and elements may have used any of our builds. Put on one zero, their energies agreed within 0.13 meV per atom in nine of ten, but about one magnetic run in fifty ended in another state."}, "notes": ["A learned potential took the relaxation's first steps, and DFT finished it. No distortion of lower symmetry was looked for, except any that an order of spins or orbitals brings, so the crystal may be unstable against one.", "The hull is built from a list of measured and predicted phases of these elements, in the same method. Most of those were relaxed by a learned potential and then loosely by DFT, which in a few left the potential's cell as it was.", "In our tests the cohesive energies of 22 transition metals missed by 0.4 eV per atom on average, and a compound carries its elements' errors in proportion.", "The states at the Fermi level are averaged over about 0.1 eV.", "A label such as Ni1 counts that element's sites, in the structure's order.", "The formation energy is relative to ferromagnetic fcc Ni, hcp Zn and tetragonal In.", "Our list of phases has no other structure of this formula, so none was compared."], "structure": {"cell": {"a": 3.835, "b": 6.6, "c": 11.55}, "sites": [["Ni", "4g", 0, 0.2334, 0], ["Ni", "8l", 0, 0.2572, 0.3303], ["Zn", "2b", 0, 0.5, 0.5], ["Zn", "4i", 0, 0, 0.1693], ["Zn", "4j", 0.5, 0, 0.3301], ["In", "2c", 0.5, 0.5, 0]], "relaxed_in": "r²SCAN", "before_relaxation": {"source": "a calculated one from the Alexandria database", "space_group": "Immm", "cell": {"a": 3.883, "b": 6.706, "c": 11.723}, "sites": [["Ni", "4g", 0, 0.2342, 0], ["Ni", "8l", 0, 0.2566, 0.3304], ["Zn", "2b", 0, 0.5, 0.5], ["Zn", "4i", 0, 0, 0.169], ["Zn", "4j", 0.5, 0, 0.33], ["In", "2c", 0.5, 0.5, 0]]}}, "values": {"formation_energy_eV_per_atom": -0.211, "energy_above_hull_meV_per_atom": 38, "cohesive_energy_eV_per_atom": 3.35, "band_gap_eV": 0.0, "states_at_fermi_level_per_eV_per_atom": 0.3, "unenhanced_sommerfeld_coefficient_mJ_per_K2_per_mol_of_atoms": 0.71, "density_g_per_cm3": 9.02, "volume_Å3_per_atom": 12.18, "magnetic_order": "none", "dimensions_of_bonding": 3, "is_polar": false, "nearest_neighbours_Å": {"Ni–Zn": 2.45, "Ni–In": 2.59}, "neighbours": {"Ni1": "6 Zn (2 at 2.46, 2 at 2.49 and 2 at 2.64 Å), 2 In at 2.60 Å and 4 Ni at 2.74 Å", "Ni2": "7 Zn at 2.45 to 2.56 Å, 1 In at 2.59 Å and 4 Ni (2 at 2.67 and 2 at 2.74 Å) [cuboctahedron]", "Zn1": "8 Ni (4 at 2.46 and 4 at 2.53 Å) and 4 Zn at 2.74 Å [cuboctahedron]", "Zn2": "8 Ni (2 at 2.49, 4 at 2.50 and 2 at 2.52 Å) and 4 Zn (2 at 2.67 and 2 at 2.74 Å) [cuboctahedron]", "Zn3": "8 Ni (2 at 2.45, 4 at 2.56 and 2 at 2.64 Å), 2 Zn at 2.67 Å and 2 In at 2.74 Å [cuboctahedron]", "In": "8 Ni (4 at 2.59 and 4 at 2.60 Å) and 4 Zn at 2.74 Å [cuboctahedron]"}, "shortest_distances_of_other_pairs_Å": {"In–In": 3.84}, "lowest_mixture_of_other_formulas": [{"formula": "NiZn", "space_group": "P4/mmm", "share_of_atoms": 0.833, "formation_energy_eV_per_atom": -0.254, "structure_is_from": "the Materials Project"}, {"formula": "NiIn", "space_group": "P6/mmm", "share_of_atoms": 0.167, "formation_energy_eV_per_atom": -0.222, "structure_is_from": "the Materials Project"}], "energy_above_that_mixture_meV_per_atom": 38}, "notes_on_the_results": {"notes": ["No lower state came from starting with parallel spins."]}, "run_times": {"relaxation_and_ground_state": ["The learned potential PET-OMat, first guess at the structure, which DFT may not use (12 atoms): 10 s on 4 vCPUs (AMD EPYC).", "r²SCAN single point, 4 runs (12 atoms): from 12 s (72 k-points, spin-polarised) to 19 s (243 k-points, spin-polarised, light settings) on 4 vCPUs (AMD EPYC), summing to 60 s.", "r²SCAN single point (12 atoms, 648 k-points): 12 s on 16 vCPUs (AMD EPYC).", "r²SCAN relaxation, 2 runs (12 atoms): 13 s (240 k-points, 6 steps) and 17 s (648 k-points, 4 steps) on 16 vCPUs (AMD EPYC).", "r²SCAN single point with band energies (12 atoms, 300 k-points, bands at 249 k-points): 19 s on 16 vCPUs (AMD EPYC).", "Together these used 21 vCPU-minutes."]}}